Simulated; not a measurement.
{"formula": "Sc3CSbN", "space_group": "P-3m1", "property": "optical response and colour of a metal", "method": {"name": "r²SCAN", "program": "dft", "known_error": "In our tests on 21 metals, its reflectance near 633 nm missed the measured one by 4 percentage points in the median, but by 19 to 28 in copper, TiN and AuAl₂, and in an earlier test by 38 in VN."}, "notes": ["The spectrum is that of independent particles, without local fields or spin–orbit coupling. The free electrons' damping isn't calculated, but taken as 0.1 eV. The transitions between bands are smeared by 0.1 eV, and their lifetimes, which would smooth peaks and dips, are left out.", "A reflectance is a flat surface's at normal incidence, and the colour is that of its mirror reflection in daylight. They and ε are means over polarisations. The film is free-standing and has that mean ε, and the sunlight is AM1.5G. The sphere is far smaller than the wavelength, and a value for a range is a mean over photon energy.", "The lowest plasmon is taken as the first energy at which ε₁ rises through zero with an ε₂ under 2, or under 5 if that zero is sharp. The strongest peak of energy loss can lie far higher. Over 8 eV ε₁ often grazes zero, so the plasmon can be many eV wide, and another zero could have counted. Its energy hasn't been tested against measurement."], "structure": {"cell": {"a": 3.332, "c": 19.679}, "sites": [["Sc", "1a", 0, 0, 0], ["Sc", "1b", 0, 0, 0.5], ["Sc", "2d", "1/3", "2/3", 0.1235], ["Sc", "2d", "1/3", "2/3", 0.3733], ["C", "2d", "1/3", "2/3", 0.5736], ["Sb", "2c", 0, 0, 0.2425], ["N", "2d", "1/3", "2/3", 0.9329]], "relaxed_in": "r²SCAN", "starting_structure": "a calculated one from the Open Quantum Materials Database"}, "values": {"unscreened_plasma_energy_of_free_electrons_eV": 4.05, "least_unscreened_plasma_energy_over_polarisations_eV": 0.33, "polarisation_of_plasmon_and_onset": "across c", "lowest_plasmon_eV": 13.41, "interband_onset_eV": null, "reflectance_percent": {"450 nm": 39, "550 nm": 50, "633 nm": 53, "650 nm": 53}, "permittivity_at_633_nm": {"ε1": -0.64, "ε2": 14}, "interband_ε2": {"0.5 eV": 23, "0.75 eV": 29, "1 eV": 33, "1.25 eV": 27, "1.5 eV": 16, "2 eV": 14, "3 eV": 8.8, "5 eV": 7.6}, "plasmonic_quality_−ε1/ε2_at_633_nm": 0.04, "colour_CIELAB": {"L*": 75, "a*": 2, "b*": 11, "C*": 11}, "sunlight_absorbed_by_an_opaque_piece_percent": 46, "daylight_through_a_10_nm_film_percent": 38, "width_of_hyperbolic_range_eV": 0.09, "absorption_of_a_small_sphere_in_water_um2_per_um3": {"400 to 700 nm": 21, "700 to 1350 nm": 5.6}, "mean_interband_ε2_from_800_to_2500_nm": 27}, "ground_state": {"method": "r²SCAN", "program": "dft", "energy_above_hull_meV_per_atom": 93, "magnetic_order": "none"}, "notes_on_the_results": {"notes": ["The free electrons' plasma energy is 4.05 eV (5.0 across c and 0.3 along c). The plasmon is given for light polarised across c, where the crystal conducts best. That polarisation's ε₁ first rises through zero at 3.29 eV, but with an ε₂ of 7.5 that is too damped to count as a plasmon. The lowest zero that is sharp, or has little loss, is the plasmon at 13.41 eV.", "Up to 8 eV, the mean ε₂ of the transitions between bands has a local peak of 34 at 1.0 eV. For light polarised across c, the ε₂ of the transitions between bands is already over 1 at 0.3 eV, the lowest energy that is looked at, so no onset is given. A clear window, in which it stays under 1 just above the plasmon, is looked for only where the plasmon lies under 5 eV.", "At 633 nm, by axis, ε is −5.8 + 14i across c and 9.7 + 15i along c. Depending on the polarisation, it reflects 58% across c and 44% along c, a contrast of 14 points.", "The absorption of a small sphere of it in water has no strong, clear peak between 0.5 and 5 eV, but rises to 53 μm² per μm³ by 5 eV. The sphere's plasmon needs ε₁ near −3.5 and a small ε₂.", "From 0.3 eV, the lowest energy that is looked at, to 0.39 eV the crystal is hyperbolic: ε₁ is negative for one polarisation and positive for another, and in both larger in size than ε₂. The loss matters least at 0.30 eV, where ε is −204 + 97i across c and 43 + 21i along c. Its upper end is set by the positive ε₁, and just beyond it ε is 32 + 32i along c."]}, "run_times": {"this_property": ["r²SCAN single point with independent-particle optics (12 atoms, 441 k-points, 147 bands, k·p interpolation between the k-points): 1.9 min on 4 vCPUs (AMD EPYC)."]}}